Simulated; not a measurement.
{"conductor": "Ru (hcp)", "boundary": "(20-21)[1-210] symmetric tilt boundary", "disorientation_deg": 31, "guest": "Ni", "series": ["The resistance that guests add to the (20-21)[1-210] symmetric tilt boundary of Ru (hcp)", "The resistance that Ni adds to conductors' grain boundaries"], "method": "Landauer transmission at zero bias between two semi-infinite perfect crystals, from plane-wave PAW DFT in our DFT code, in r²SCAN, PBEsol and LAK (the meta-GGA of Lebeda, Aschebrock and Kümmel), all on one structure. The junction's potential comes from a slab of 86 atoms, with about 15 Å or more of each crystal, k-points that span 38 Å or more, a Gaussian smearing of 0.1 eV and no search for lower electronic states. Each crystal's potential comes from a bulk run of its own. The plane waves fade out smoothly around 480 eV in r²SCAN, 360 eV in PBEsol and 570 eV in LAK. The conductance per area, G, is averaged over the electrons' energies at 300 K, with the atoms at rest, and is summed over 1,097 inequivalent k-points in r²SCAN, which the program refined. With G₁ and G₂ the perfect crystals' ballistic conductances, the specific resistance is 1/G − (1/G₁ + 1/G₂)/2, a formula that takes the arriving electrons' directions to be randomised. 1 fΩ m² is 10⁻¹⁵ Ω m². Those sizes and methods are of the cell with 4.18 guests per nm². The clean boundary has the same cutoffs, in its own repeat.", "structure_found_by": "The clean boundary is flat, ordered and at 0 K. 1,447 trials on interatomic potentials, ranked by the learned potential PET-MAD, proposed its forms. r²SCAN relaxed the best in a periodic bicrystal, whose boundaries are about 13 Å apart, and this is the lowest that ended soundly, or the simplest that ties with it. It was then set between two perfect crystals at r²SCAN's lattice, which were held at the offset of that bicrystal's grains, and r²SCAN relaxed the 19 Å between them again, in a slab with about 7 Å or more of each. At 1.39 guests per nm², a learned potential proposed the guest's sites, r²SCAN relaxed 6 of them, and the lowest sound one was taken. Each denser cell starts from that site in a smaller repeat, with no new search, so it needn't be the lowest form at its coverage, and whether it would form wasn't calculated. Every cell was relaxed as a bicrystal with guests at one of its two boundaries, whose grains could part and slide, and then between perfect crystals as the clean one was. The guests are an ordered array, and not a random one. The dilute guest had no moment over 0.1 μB, so no cell has spin.", "tests": "On 15 ordered grain boundaries in 11 conductors, 25 Å of each crystal in the slab changed the resistance by at most 0.5%. Relaxing a region about 10 Å thicker around each of those boundaries changed its resistance by at most 2%. As a second code, SIESTA with TBtrans repeated 200 of our smaller ordered boundaries in PBEsol, on the same structures and by the same formula. Of those, 95 had a guest, and 183 were drawn at random. It gave no result on 2 more. Our DFT code's whole resistance differed from SIESTA's by a median 1.3%, and by at most 20%. In seven null tests, in which the guest was the host's own atom in a shaken supercell, the resistance came within 1.5% of the clean boundary's, and our margin for a real change is twice that. Without the refined run, what the guests add in the main method moved by a median 0.2% of the clean boundary's resistance, and by at most 3%, in 51 cells of 19 cases. A null test at copper's coherent twin was then 3.6% off, so without that run the margin is 7% at a boundary that reflects under a tenth.", "lab_check": "We found no usable measurement of what a known amount of an impurity adds to a boundary's resistance. On elemental metals' clean boundaries this method missed its lab check, as in earlier studies, since real polycrystals resisted up to several times as much.", "the_dilute_site": {"about": "In r²SCAN, PBEsol and RPBE, on r²SCAN's structures, scaled to each method's lattice, at a fixed length and at 0 K. A negative energy favours the boundary over the guest's lowest site in the bulk. In 20 tests, twice the area moved such an energy by about 0.04 eV on average (3 to 6% of the mean size), and by 0.2 eV at most. The lab check above isn't of these energies.", "sort": "in place of Ru", "distance_from_the_boundary's_plane_A": 1.26, "segregation_energy_eV": {"r²SCAN": -0.41, "PBEsol": -0.43, "RPBE": -0.37}}, "by_coverage": [{"guests_per_nm2": 1.39, "guests'_spacing_along_their_rows_and_between_those_A": [8.1, 8.9], "doubts": ["Some of these results are doubtful; see the notes after them."], "results": {"r²SCAN": {"specific_resistance_fOhm_m2": 0.497, "conductance_per_fOhm_m2": 0.8605, "perfect_crystal's_ballistic_conductance_per_fOhm_m2": 1.5, "percent_of_channels_reflected": 42.8, "program's_estimate_of_the_k_sum's_error_in_the_conductance_percent": 0.8}, "PBEsol": {"specific_resistance_fOhm_m2": 0.501, "conductance_per_fOhm_m2": 0.8545, "perfect_crystal's_ballistic_conductance_per_fOhm_m2": 1.5, "percent_of_channels_reflected": 42.9, "program's_estimate_of_the_k_sum's_error_in_the_conductance_percent": 0.8}, "LAK": {"specific_resistance_fOhm_m2": 0.497, "conductance_per_fOhm_m2": 0.8613, "perfect_crystal's_ballistic_conductance_per_fOhm_m2": 1.51, "percent_of_channels_reflected": 42.8, "program's_estimate_of_the_k_sum's_error_in_the_conductance_percent": 0.8}}, "clean_boundary's_specific_resistance_fOhm_m2": {"r²SCAN": 0.466, "PBEsol": 0.472, "LAK": 0.466}, "added_resistance_fOhm_m2": {"r²SCAN": 0.031, "PBEsol": 0.029, "LAK": 0.031}, "added_as_percent_of_the_clean": {"r²SCAN": 7, "PBEsol": 6, "LAK": 7}, "agreement": "All 3 methods with a value have it raise the resistance, by 6% to 7%.", "in_r²SCAN": {"guest's_neighbours_within_1.25_times_its_shortest_bonds_A": {"Ru": [2.36, 2.56, 2.56, 2.58, 2.58, 2.6, 2.6, 2.7, 2.7, 2.71]}, "widening_over_the_clean_boundary_A": -0.03, "grains'_slide_from_the_start_A": 0.03, "largest_change_in_a_distance_under_3.5_A_from_the_start_A": 0.01, "guest's_Bader_charge_e": -0.03}, "notes_on_the_results": {"doubts": ["In r²SCAN and PBEsol and LAK this cell or the clean one lacks the second, refined self-consistent run, so their difference is less sure.", "In the transmission's longer slab r²SCAN leaves a force of 0.16 eV/Å on a relaxed atom."]}}, {"guests_per_nm2": 4.18, "guests'_spacing_along_their_rows_and_between_those_A": [2.7, 8.8], "doubts": ["Some of these results are doubtful; see the notes after them."], "results": {"r²SCAN": {"specific_resistance_fOhm_m2": 0.701, "conductance_per_fOhm_m2": 0.7319, "perfect_crystal's_ballistic_conductance_per_fOhm_m2": 1.5, "percent_of_channels_reflected": 51.3, "program's_estimate_of_the_k_sum's_error_in_the_conductance_percent": 0.8}, "PBEsol": {"specific_resistance_fOhm_m2": 0.707, "conductance_per_fOhm_m2": 0.7271, "perfect_crystal's_ballistic_conductance_per_fOhm_m2": 1.5, "percent_of_channels_reflected": 51.4, "program's_estimate_of_the_k_sum's_error_in_the_conductance_percent": 0.8}, "LAK": {"specific_resistance_fOhm_m2": 0.703, "conductance_per_fOhm_m2": 0.7314, "perfect_crystal's_ballistic_conductance_per_fOhm_m2": 1.51, "percent_of_channels_reflected": 51.4, "program's_estimate_of_the_k_sum's_error_in_the_conductance_percent": 0.8}}, "clean_boundary's_specific_resistance_fOhm_m2": {"r²SCAN": 0.466, "PBEsol": 0.472, "LAK": 0.466}, "added_resistance_fOhm_m2": {"r²SCAN": 0.235, "PBEsol": 0.235, "LAK": 0.237}, "added_as_percent_of_the_clean": {"r²SCAN": 50, "PBEsol": 50, "LAK": 51}, "agreement": "All 3 methods with a value have it raise the resistance, by 50% to 51%.", "in_r²SCAN": {"guest's_neighbours_within_1.25_times_its_shortest_bonds_A": {"Ru": [2.34, 2.55, 2.55, 2.55, 2.55, 2.61, 2.61, 2.68], "Ni": [2.7, 2.7]}, "widening_over_the_clean_boundary_A": -0.09, "grains'_slide_from_the_start_A": 0.11, "largest_change_in_a_distance_under_3.5_A_from_the_start_A": 0.07, "guest's_Bader_charge_e": 0.0}, "notes_on_the_results": {"doubts": ["In r²SCAN and PBEsol and LAK this cell or the clean one lacks the second, refined self-consistent run, so their difference is less sure.", "In the transmission's longer slab r²SCAN leaves a force of 0.16 eV/Å on a relaxed atom."]}}], "the_boundary": {"about": "In r²SCAN, for the clean boundary in the periodic bicrystal. A bond joins atoms within 3.24 Å. An atom is disturbed if its neighbours lie, as a root mean square, over a tenth of the shortest bond from their places in either grain.", "lattice_constants_A": [2.704, 2.704, 4.262], "energy_J_m2": 1.03, "excess_volume_A3_per_A2": 0.12, "repeat's_area_A2": 23.9, "the_boundary's_plane_is": "a mirror", "disturbed_atoms_per_nm2": 25.1, "net_bonds_missing_per_nm2": 12.5, "shortest_distances_A": {"bicrystal": {"Ru–Ru": 2.35}, "bulk": {"Ru–Ru": 2.64}}}, "structure_at_4.18_guests_per_nm2": {"guest's_place_among_the_atoms_between_counted_from_0": 15, "repeat_in_the_plane_A": [[2.7041, 0.0, 0.0], [-1.352, 8.8405, 0.0]], "lower_crystal": {"fills_the_heights_below_A": 2.885, "vectors_A": [[-2.7041, 0.0, 0.0], [-1.3521, -8.8405, 0.0], [0.0, -4.1101, 1.1291]], "atoms_A": [["Ru", -1.352, 9.456, 4.485], ["Ru", 0.0, 7.608, 5.802]]}, "atoms_between_A": [["Ru", 0.0, 4.725, 3.365], ["Ru", 1.352, 6.984, 3.542], ["Ru", 0.0, 0.617, 4.486], ["Ru", 1.352, 2.875, 4.667], ["Ru", 1.352, 5.342, 5.613], ["Ru", 0.0, 7.606, 5.805], ["Ru", 1.352, 1.231, 6.737], ["Ru", 0.0, 3.498, 6.944], ["Ru", 0.0, 5.977, 7.862], ["Ru", 1.352, 8.223, 8.052], ["Ru", 0.0, 1.857, 9.024], ["Ru", 1.352, 4.136, 9.149], ["Ru", 1.352, 6.602, 10.16], ["Ru", 1.352, -0.006, 10.313], ["Ru", 1.352, 2.494, 11.224], ["Ni", 0.0, 4.724, 11.233], ["Ru", 0.0, 7.107, 12.467], ["Ru", 0.0, 0.563, 12.494], ["Ru", -0.001, 4.613, 13.573], ["Ru", 1.352, 2.391, 13.825], ["Ru", 0.0, 8.715, 14.673], ["Ru", 1.352, 6.468, 14.806], ["Ru", 1.351, 4.036, 15.81], ["Ru", -0.001, 1.747, 15.995], ["Ru", 1.351, 8.119, 16.936], ["Ru", -0.001, 5.868, 17.114], ["Ru", -0.001, 3.385, 18.067], ["Ru", 1.351, 1.119, 18.261], ["Ru", -0.001, 7.499, 19.19], ["Ru", 1.351, 5.239, 19.377], ["Ru", 1.351, 2.769, 20.319], ["Ru", -0.001, 0.505, 20.513], ["Ru", 1.351, 6.876, 21.45], ["Ru", -0.001, 4.617, 21.628]], "upper_crystal": {"fills_the_heights_above_A": 22.108, "vectors_A": [[2.7041, 0.0, 0.0], [1.3521, 8.8405, 0.0], [0.0, 4.1101, 1.1291]], "atoms_A": [["Ru", 2.704, -0.721, 16.934], ["Ru", 1.351, 1.127, 18.251]]}}, "run_times": ["r²SCAN relaxation between two leads, in our DFT code (58 atoms): 13 s on one H200.", "r²SCAN relaxation of a bicrystal and its third vector, in our DFT code, 2 runs (132 atoms): 53 to 399 s each on 32 vCPUs (AMD EPYC, Intel Xeon).", "r²SCAN relaxation between two leads, in our DFT code, 2 runs (58 to 174 atoms): 88 to 306 s each on 32 vCPUs (AMD EPYC).", "r²SCAN transmission in our DFT code, 2 runs (86 to 258 atoms): 129 to 362 s each on one H100.", "PBEsol transmission in our DFT code, 2 runs (86 to 258 atoms): 95 to 304 s each on one H100.", "LAK transmission in our DFT code (258 atoms): 432 s on one H100.", "r²SCAN transmission in our DFT code (86 atoms): 898 s on 32 vCPUs (Intel Xeon).", "PBEsol transmission in our DFT code (86 atoms): 585 s on 32 vCPUs (Intel Xeon).", "LAK transmission in our DFT code, 2 runs (86 atoms): 1,601 to 2,266 s each on 32 vCPUs (AMD EPYC, AMD EPYC 9755).", "r²SCAN relaxation of a bicrystal and its third vector, in our DFT code, 2 runs (44 atoms): 30 to 205 s each on 16 vCPUs (Intel Xeon, Intel Xeon 6975P-C)."]}